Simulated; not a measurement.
{"formula": "Bi2O2Se", "space_group": "I4/mmm", "property": "vacancy", "of": {"defect": "Bi vacancy", "charge": 0}, "method": {"name": "r²SCAN supercell, relaxed in a fixed cell", "program": "dft", "known_error": "In 25 pure metals the vacancy's energy was 0.3 eV from the measured one on average and up to 1.1 eV off, and five vacancies other than O's in compounds with a gap were 0.2 to 1.1 eV too low; no alloy or metallic compound was checked, and of magnetic compounds only two oxides, whose O vacancies were 0.3 and 0.9 eV too high."}, "notes": ["It is in a supercell of 60 atoms that repeats every 11.0 Å.", "In the compound the chemical potential of Bi is at most its element's, and wherever it is lower, the vacancy costs less by as much.", "Only the neutral defect was calculated, though in a crystal with a gap a charged one may cost less.", "The values leave out spin–orbit coupling.", "The remaining notes are on the crystal's structure and ground state.", "Without spin–orbit coupling, the gap in r²SCAN of a compound of Pb, Bi or Po can be far wider than the real one, as it is in PbTe and Bi₂Te₃.", "With spin–orbit coupling a gap in r²SCAN is usually too narrow, so it needn't be nearer the real one than the gap without."], "caution": "Some of these results are doubtful; see the notes after them.", "values": {"formation_energy_with_its_atom_put_in_its_element_eV": 3.56, "the_same_with_no_atom_moved_eV": 5.66, "element_as": "rhombohedral Bi (space group R-3m)", "change_of_net_moment_muB": null}, "structure": {"cell": {"a": 3.893, "c": 12.287}, "sites": [["Bi", "4e", 0, 0, 0.3524], ["O", "4d", 0, 0.5, 0.25], ["Se", "2a", 0, 0, 0]], "relaxed_in": "r²SCAN", "starting_structure": "a calculated one from the Materials Project"}, "ground_state": {"method": "r²SCAN", "program": "dft", "energy_above_hull_meV_per_atom": 0, "magnetic_order": "none"}, "notes_on_the_results": {"notes": ["Relaxing moves the nearest atoms: 4 O by 0.16 Å outwards.", "It has no moment in this cell, where both spins share an odd number of electrons equally, though a lone vacancy would have at least one unpaired. The crystal's gap in r²SCAN is 0.84 eV, and the vacancy leaves 3.0 holes in the valence band or near it. Electrons or holes crowd the band of so small a cell, and an estimate of that, 0.65 eV, has been taken off the energy. Even so, the vacancy's energy can lie 0.5 eV from a lone one's.", "Many real oxides, nitrides and halides trap a hole on one or two anions beside a cation's vacancy, and a functional without exact exchange tends to spread it. So such a vacancy's empty levels may lie much deeper in the gap, and nothing here shows that it is a shallow acceptor.", "A learned potential (PET-OMat) gave DFT its first guess, and found no other low minimum by pushing the atoms around this vacancy. Two further starting structures for DFT had a new bond between two of the vacancy's anions. Those gave no clearly lower form. Also relaxed: the same site from a starting structure with bonded anions, 2.55 eV higher (its largest move is O's 0.63 Å and its shortest new contact is O–O at 1.51 Å); the same site from a starting structure with bonded anions, 3.48 eV higher (its largest move is O's 1.33 Å and its shortest new contact is O–O at 1.30 Å)."]}, "run_times": {"this_property": ["The learned potential PET-OMat, relaxations of a supercell with a vacancy (59 atoms, 1 defect position): 29 s on 16 vCPUs (Intel Xeon).", "r²SCAN relaxation in a fixed cell, 5 runs (2×2×2 k-mesh): from 36 s (60 atoms, 5 steps) to 2.8 min (59 atoms, spin-polarised, 10 steps) on 16 vCPUs (AMD EPYC), summing to 6.2 min.", "r²SCAN single point, 8 runs: from 46 s (59 atoms, 2×2×2 k-mesh, spin-polarised) to 86 s (60 atoms, 45 k-points) on 16 vCPUs (AMD EPYC), summing to 8.1 min.", "r²SCAN single point, 3 runs: from 8 s (5 atoms, 96 k-points) to 71 s (59 atoms, 2×2×2 k-mesh) on 4 vCPUs (AMD EPYC), summing to 91 s.", "Together these used 4.0 vCPU-hours.", "Its runs, timed or not, include those on the perfect crystal, but not any shared ones behind its element's energy."]}}